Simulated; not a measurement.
{"formula": "BaAuSn4", "space_group": "Cmcm", "property": "Mössbauer parameters", "of": {"nucleus": "119Sn"}, "method": {"name": "r²SCAN", "program": "dft", "known_error": "In our tests its isomer shifts missed 27 measured ones by 0.12 mm/s on average, and its splittings were typically a quarter off, and too large for tin(II)."}, "notes": ["The parameters are for atoms at rest. Velocities are for the γ ray of 23.87 keV. The splitting has the sign of eQVzz, for the excited level's tabulated quadrupole moment Q of −132 mb (Stone, IAEA, INDC(NDS)-0833, 2021). A site's number counts its element's sites in the structure's order.", "The isomer shift is against CaSnO₃ or SnO₂, from the density at the nucleus by a straight line that is fitted to the measured shifts of 27 sites. How well it ranks similar crystals hasn't been tested.", "Spin–orbit coupling is left out, which can move the gradients at and beside Au and Sn. In our tests it moved some heavy elements' by next to nothing, and Bi's in Bi₂Se₃ by over half.", "The remaining notes are on the crystal's structure and ground state.", "r²SCAN puts grey tin, the reference for Sn, about 0.1 eV per atom too far below white tin, the metal (against the real difference in Mehl et al., arXiv:2010.07168). So a metal's formation energy can be about 0.1 eV too high for each Sn atom, as our fit to measured intermetallics also finds, with a wide scatter. That changes its energy above the hull only where elemental Sn is a competing phase."], "caution": "The crystal's structure or ground state is in some doubt; see the notes after the results.", "values": {"sites": {"Sn1": {"isomer_shift_mm_per_s": 2.43, "quadrupole_splitting_mm_per_s": 1.39, "Vzz_1e21_V_per_m2": -15.4, "asymmetry": 0.74, "Vzz_axis": "at 74° to its shortest bond (to Sn)"}, "Sn2": {"isomer_shift_mm_per_s": 2.49, "quadrupole_splitting_mm_per_s": -0.99, "Vzz_1e21_V_per_m2": 11.9, "asymmetry": 0.08, "Vzz_axis": "along a"}, "Sn3": {"isomer_shift_mm_per_s": 2.5, "quadrupole_splitting_mm_per_s": -0.94, "Vzz_1e21_V_per_m2": 11.3, "asymmetry": 0.03, "Vzz_axis": "towards a neighbouring Au"}}, "mean_isomer_shift_mm_per_s": 2.48}, "structure": {"cell": {"a": 4.569, "b": 21.995, "c": 6.904}, "sites": [["Ba", "4c", 0, 0.392, 0.25], ["Au", "4c", 0, 0.6918, 0.25], ["Sn", "4a", 0, 0, 0], ["Sn", "4c", 0, 0.564, 0.25], ["Sn", "8f", 0, 0.1983, 0.0123]], "relaxed_in": "r²SCAN", "starting_structure": "a calculated one from the Alexandria database"}, "ground_state": {"method": "r²SCAN", "program": "dft", "energy_above_hull_meV_per_atom": 128, "magnetic_order": "none"}, "notes_on_the_results": {"notes": ["By Löwdin's projections, Sn1's valence shell holds 1.52 s and 2.55 p electrons, of which the p orbital along the axis of Vzz holds 1.00 electrons, and the two across it 0.77 each on average; Sn2's valence shell holds 1.56 s and 2.50 p electrons, of which the p orbital along the axis of Vzz holds 0.72 electrons, and the two across it 0.89 each on average; Sn3's valence shell holds 1.58 s and 2.60 p electrons, of which the p orbital along the axis of Vzz holds 0.79 electrons, and the two across it 0.90 each on average. These counts move charge from anions to cations, so they compare only between sites with like neighbours, and to about 0.03 electron. In our tests such counts followed large changes of a gradient, but not always those of about 10%. In a few test crystals an s electron was worth about +3.6 mm/s of shift, and a p electron −0.4.", "The remaining notes are on the crystal's structure and ground state.", "The crystal's relaxation moved far from the starting structure."]}, "run_times": {"this_property": ["r²SCAN single point with electric field gradients, 2 runs (12 atoms): 25 s (560 k-points) and 25 s (288 k-points) on 16 vCPUs (Intel Xeon).", "r²SCAN single point (12 atoms, 288 k-points): 30 s on 16 vCPUs (Intel Xeon).", "Together these used 21 vCPU-minutes."]}}